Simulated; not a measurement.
{"formula": "CaNiGa3", "space_group": "I4mm", "property": "plasma frequency and Fermi velocity", "method": {"name": "r²SCAN", "program": "The DFT code and BoltzTraP2 26.3.1", "known_error": "In our tests on 28 metals, its plasma frequencies missed the measured ones by 13% in the median and were mostly too high, most of all in the magnets Fe and FeSn, at 1.7 and 2.6 times the measured."}, "notes": ["BoltzTraP2 interpolated the bands from 210 irreducible k-points. The sums over the Fermi surface are at 300 K, without spin–orbit coupling. The plasma frequency is Drude's, unscreened. All electrons are taken to have one mean free path λ, which isn't calculated. Correlations that make electrons heavier are left out."], "values": {"plasma_frequency_eV": 5.86, "rms_fermi_velocity_1e5_m_per_s": 7.26, "resistivity_times_mean_free_path_1e-16_ohm_m2": 10.9, "lowest_plasma_frequency_eV": 5.73, "highest_plasma_frequency_eV": 5.92, "resistivity_times_mean_free_path_along_best_axis_1e-16_ohm_m2": 10.3, "resistivity_times_mean_free_path_along_worst_axis_1e-16_ohm_m2": 12.2}, "structure": {"cell": {"a": 4.162, "c": 10.329}, "sites": [["Ca", "2a", 0, 0, 0], ["Ni", "2a", 0, 0, 0.3707], ["Ga", "2a", 0, 0, 0.5964], ["Ga", "4b", 0, 0.5, 0.2584]], "relaxed_in": "r²SCAN", "starting_structure": "a calculated one from the Open Quantum Materials Database"}, "ground_state": {"method": "r²SCAN", "program": "dft", "energy_above_hull_meV_per_atom": 52, "magnetic_order": "none"}, "notes_on_the_results": {"notes": ["The plasma frequency is 5.92 eV in the ab plane and 5.73 along c, with a root mean square of 5.86. On their own k-mesh, these sums have 0.45 states per eV and atom at the Fermi level.", "The resistivity times λ is 10.3 × 10⁻¹⁶ Ω m² in the ab plane and 12.2 along c, with a harmonic mean of 10.9."]}, "run_times": {"this_property": ["r²SCAN single point with band energies, 3 runs (5 atoms, 512 k-points): from 14 s (bands at 89 k-points) to 23 s (bands at 320 k-points) on 4 vCPUs (AMD EPYC), summing to 54 s.", "BoltzTraP2, band interpolation and Boltzmann transport, 2 runs (5 atoms, 4 bands): 7 s (210 irreducible k-points) and 8 s (89 irreducible k-points) on 4 vCPUs (AMD EPYC).", "Together these used 4.6 vCPU-minutes."]}}